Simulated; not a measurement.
{"material": "amorphous SiO₂/largely crystalline HfO₂ with an oxide layer of 50% Rb and 50% Tb", "family": "dipole layers between amorphous silica and largely crystalline hafnia", "design": {"dopant": "Rb", "codopant": "Tb", "share": 50}, "added_cations_1e14_per_cm2": {"Rb": 3.63, "Tb": 3.63}, "method": "Learned potentials made this structure. NEP89 quenched the two films, and PET-MAD relaxed them, and then, with every mass set to 25 u, melted the middle of the stack at 5000 K, held it at 3200 K for 4.5 ps, cooled it to 1400 K in 9 ps and then to 100 K, and relaxed it. r²SCAN in our DFT code at 500 eV (PAW, Γ point, dipole correction) then relaxed it for up to 12 steps, towards 0.12 eV/Å. Atoms tagged 0 stayed where the potentials put them, and those tagged 2 moved as one body. The undoped stacks' and crystalline oxides' values were calculated beforehand in our DFT code, with the same PAW files. A threshold shift is the vacuum step of a blank, which is the same stack with a layer of HfO₂, less this stack's. The learned potential is poor for open 4f shells, so it melted Y in place of Tb, and only the DFT relaxation tells the two apart. There Tb is trivalent, with its 4f electrons held in the core, so their levels are left out of the gap.", "check_against_measurements": "This method missed its check: for six elements, differences between mean shifts were 0.32 V off, where 0.25 was allowed and predicting no change gives 0.44. That supports a large change's direction, and not its size. The other quantities are unchecked. No measured shift was compared for Rb. No measured shift was compared for Tb.", "limits": "There is no silicon channel, gate metal or fixed charge, and the layer was put at the interface by hand. The potentials have no explicit long-range electrostatics. PET-MAD's energies favour large dipoles more than r²SCAN's do, so it probably exaggerates differences between layers. The slab's free faces can set its gap. The melt's height is fixed by an assumed volume for each oxide, which the added thickness mostly repeats.", "note": "This is one small glass. Its step scatters from glass to glass by 0.6 to 1.2 V, depending on the layer, so only the mean of many is a prediction. A state's shares are as our DFT code divides it among the atoms, and another division would give other shares.", "caution": "Some of these results are doubtful; see the notes after them.", "zero_of_the_shifts": "The blank only adds HfO₂ to HfO₂, which should shift nothing, yet its vacuum step lies 0.26 ± 0.05 V from that of the stack with no layer, for an unknown cause. So the zero of these shifts is unsure by about that much, and those from the blank were mostly more negative than the measured ones.", "threshold_shift_of_all_cells_V": {"mean": -1.155, "standard_error": 0.095, "cells": 125, "mean_from_the_stack_with_no_layer": -0.887}, "r2SCAN": {"vacuum_step_hafnia_less_silica_eV": -1.436, "slab_gap_eV": 1.856, "highest_filled_state_shares": {"Si": 0.03, "O": 0.95, "Hf": 0.0, "Tb": 0.0, "Rb": 0.02}, "lowest_empty_state_shares": {"Si": 0.0, "O": 0.42, "Hf": 0.58, "Tb": 0.0, "Rb": 0.0}, "threshold_shift_V": 0.275, "largest_force_left_eV_per_angstrom": 0.048, "dopants": {"Rb": {"effective_coordination_number": 5.93, "oxygen_bond_angstrom": 2.948, "share_of_its_oxygens_on_Si": 0.88, "share_of_its_oxygens_on_Hf": 0.12}, "Tb": {"effective_coordination_number": 4.93, "oxygen_bond_angstrom": 2.252, "share_of_its_oxygens_on_Si": 0.44, "share_of_its_oxygens_on_Hf": 0.61}}, "Si_O_Si_bridges": 42, "oxygens_on_one_Si": 12, "O_O_bonds": 0}, "structure_from_the_learned_potentials": {"cell_angstrom": [10.5, 10.5, 30.0], "elements": "Si Si O O Si O Si O Si Si O O O O O O Si O O Si O O Si O O O O O Si O O O O Si O O Si Si O O Si O Si Si O O Si Si O O O O O O Si O O O O O O O Si O O Si O Si Si O O Si O O O O O O Hf O Hf O O O Hf O O O O O O O Hf O O Hf O O O Hf O Hf Hf Hf Hf O Hf O Hf Hf O Hf O O O O O Hf O O Hf Hf O O Hf Hf O O O O O O O O O Hf Hf O O O Hf O Hf Hf O Tb Tb Tb O O O Rb Rb Rb Tb O O O Rb O", "tags": "0101000011100001110111100100111111100110000111000101011000111001111011102221111221112111112212221111212212212112212121122121211112111222112111121111111111111111", "positions_angstrom": [[4.026, 0.804, 6.34], [8.706, 3.34, 10.78], [7.85, 9.579, 5.494], [8.344, 4.271, 9.447], [6.425, 9.243, 6.252], [7.815, 1.216, 8.708], [9.622, 6.257, 6.169], [5.628, 2.714, 8.987], [7.047, 7.065, 11.686], [1.908, 3.256, 10.447], [3.186, 4.138, 13.99], [0.784, 2.546, 5.649], [5.471, 4.987, 5.7], [0.204, 5.222, 5.469], [9.85, 6.064, 7.788], [7.736, 6.563, 10.259], [6.57, 1.639, 9.818], [1.921, 9.842, 9.62], [6.724, 6.075, 7.761], [7.18, 5.478, 9.244], [0.586, 4.153, 10.038], [3.403, 3.969, 10.304], [1.946, 3.17, 13.687], [9.876, 7.841, 5.822], [8.093, 5.905, 5.66], [2.565, 9.183, 14.772], [2.8, 4.302, 5.588], [1.184, 4.244, 7.662], [9.521, 3.517, 13.65], [5.798, 0.488, 10.588], [1.413, 6.402, 9.255], [2.117, 1.932, 9.553], [9.774, 2.076, 10.769], [4.667, 3.981, 9.276], [5.718, 5.057, 9.878], [3.598, 0.368, 7.873], [8.024, 10.09, 8.617], [3.057, 7.901, 15.691], [9.778, 1.916, 13.422], [4.524, 2.376, 6.184], [1.084, 0.961, 5.952], [5.212, 10.276, 5.868], [9.383, 9.387, 6.064], [9.162, 8.992, 11.348], [4.24, 0.6, 13.804], [1.054, 0.451, 11.918], [1.238, 4.073, 6.05], [2.177, 0.593, 8.662], [4.113, 4.438, 7.841], [2.016, 1.711, 14.579], [6.049, 7.687, 5.853], [6.771, 6.004, 12.858], [2.629, 0.649, 5.471], [8.383, 9.343, 9.986], [10.082, 1.112, 12.042], [6.734, 9.429, 7.854], [9.28, 9.691, 7.669], [1.032, 0.646, 7.54], [7.294, 2.553, 10.981], [1.839, 2.956, 12.058], [2.923, 8.981, 11.842], [10.432, 10.447, 5.371], [4.257, 4.004, 6.283], [9.052, 10.38, 12.2], [8.387, 7.908, 12.223], [1.605, 9.571, 11.203], [0.248, 8.618, 11.234], [0.467, 5.274, 8.682], [3.042, 0.308, 14.764], [8.731, 3.877, 14.986], [5.756, 7.89, 11.246], [6.55, 6.152, 6.167], [5.433, 9.919, 23.818], [7.898, 8.5, 22.475], [2.883, 10.042, 23.931], [3.995, 6.989, 19.7], [3.455, 8.402, 17.228], [0.153, 1.258, 21.907], [10.426, 4.98, 19.681], [10.406, 10.07, 23.974], [9.734, 1.496, 23.621], [7.742, 1.296, 16.887], [0.116, 8.407, 21.883], [0.975, 3.193, 20.209], [9.501, 4.833, 23.488], [3.767, 5.294, 17.888], [6.278, 8.813, 14.007], [8.983, 4.105, 12.211], [5.324, 5.161, 21.849], [0.106, 5.013, 21.835], [2.994, 6.7, 23.858], [7.922, 4.648, 22.304], [4.655, 1.501, 19.992], [0.498, 3.159, 23.767], [8.367, 6.525, 23.949], [6.654, 10.104, 22.248], [5.731, 4.834, 15.532], [6.059, 1.933, 18.757], [9.109, 4.615, 18.203], [3.763, 4.924, 15.83], [5.462, 1.444, 22.012], [5.497, 8.384, 19.656], [4.138, 8.382, 23.369], [1.827, 3.155, 22.242], [7.743, 6.342, 18.271], [2.65, 8.409, 21.955], [1.539, 10.106, 22.324], [3.002, 1.573, 18.843], [4.189, 1.196, 23.622], [0.216, 1.369, 19.673], [9.258, 6.838, 19.583], [9.56, 8.175, 23.526], [0.307, 6.585, 23.83], [5.382, 8.466, 21.744], [2.728, 4.947, 22.014], [4.232, 3.393, 20.272], [5.715, 1.886, 24.629], [4.969, 5.143, 19.735], [6.648, 8.064, 18.077], [8.585, 3.105, 24.33], [6.864, 6.474, 22.431], [7.753, 0.75, 18.732], [7.973, 1.015, 22.9], [0.876, 1.037, 17.8], [4.257, 5.083, 23.523], [10.446, 8.45, 19.781], [9.336, 10.007, 19.3], [1.753, 3.92, 16.253], [0.555, 4.073, 13.952], [3.414, 3.16, 23.692], [1.359, 10.136, 20.209], [3.142, 0.431, 16.414], [6.422, 4.796, 18.397], [5.486, 6.912, 23.805], [2.668, 1.291, 22.1], [1.621, 6.61, 22.26], [2.477, 2.301, 16.996], [1.303, 6.691, 20.187], [5.946, 4.438, 24.309], [6.582, 10.21, 20.205], [2.513, 10.057, 18.249], [1.001, 5.38, 18.124], [2.431, 6.754, 18.319], [6.775, 2.953, 23.39], [8.411, 6.547, 16.381], [6.509, 3.177, 16.833], [10.244, 5.09, 16.285], [6.536, 6.896, 14.812], [4.098, 9.909, 19.464], [4.237, 6.959, 15.099], [8.896, 2.077, 19.579], [8.654, 10.018, 15.024], [5.642, 3.445, 12.962], [3.917, 7.706, 9.07], [5.123, 9.619, 12.355], [6.62, 6.636, 20.289], [1.976, 6.704, 16.073], [1.141, 8.483, 18.207], [1.814, 6.305, 11.984], [4.29, 2.962, 16.535]]}, "structure_after_r2SCAN": {"cell_angstrom": [10.5, 10.5, 30.0], "elements": "Si Si O O Si O Si O Si Si O O O O O O Si O O Si O O Si O O O O O Si O O O O Si O O Si Si O O Si O Si Si O O Si Si O O O O O O Si O O O O O O O Si O O Si O Si Si O O Si O O O O O O Hf O Hf O O O Hf O O O O O O O Hf O O Hf O O O Hf O Hf Hf Hf Hf O Hf O Hf Hf O Hf O O O O O Hf O O Hf Hf O O Hf Hf O O O O O O O O O Hf Hf O O O Hf O Hf Hf O Tb Tb Tb O O O Rb Rb Rb Tb O O O Rb O", "tags": "0101000011100001110111100100111111100110000111000101011000111001111011102221111221112111112212221111212212212112212121122121211112111222112111121111111111111111", "positions_angstrom": [[4.026, 0.804, 6.34], [8.566, 3.406, 10.764], [7.85, 9.579, 5.494], [8.268, 4.326, 9.432], [6.425, 9.243, 6.252], [7.815, 1.216, 8.708], [9.622, 6.257, 6.169], [5.628, 2.714, 8.987], [6.902, 7.266, 11.599], [1.906, 3.316, 10.374], [2.982, 4.655, 13.819], [0.784, 2.546, 5.649], [5.471, 4.987, 5.7], [0.204, 5.222, 5.469], [9.85, 6.064, 7.788], [7.648, 6.676, 10.244], [6.558, 1.637, 9.781], [1.866, 9.908, 9.688], [6.724, 6.075, 7.761], [7.14, 5.543, 9.255], [0.564, 4.189, 10.003], [3.409, 3.998, 10.272], [1.8, 3.62, 13.515], [9.876, 7.841, 5.822], [8.093, 5.905, 5.66], [2.229, 9.819, 14.667], [2.8, 4.302, 5.588], [1.184, 4.244, 7.662], [9.383, 3.822, 13.559], [5.729, 0.493, 10.466], [1.422, 6.422, 9.205], [2.117, 1.964, 9.522], [9.692, 2.207, 10.79], [4.681, 3.989, 9.266], [5.694, 5.088, 9.888], [3.598, 0.368, 7.873], [8.024, 10.09, 8.617], [2.737, 8.518, 15.528], [9.672, 2.199, 13.429], [4.524, 2.376, 6.184], [1.084, 0.961, 5.952], [5.212, 10.276, 5.868], [9.383, 9.387, 6.064], [9.062, 9.16, 11.439], [4.027, 1.065, 13.634], [0.957, 0.624, 11.963], [1.238, 4.073, 6.05], [2.177, 0.593, 8.662], [4.113, 4.438, 7.841], [1.844, 2.266, 14.525], [6.049, 7.687, 5.853], [6.538, 6.26, 12.791], [2.629, 0.649, 5.471], [8.362, 9.436, 10.027], [9.988, 1.298, 12.101], [6.734, 9.429, 7.854], [9.28, 9.691, 7.669], [1.032, 0.646, 7.54], [7.206, 2.551, 10.984], [1.821, 3.093, 11.987], [2.777, 9.112, 11.95], [10.432, 10.447, 5.371], [4.257, 4.004, 6.283], [8.962, 10.559, 12.275], [8.23, 8.068, 12.249], [1.492, 9.722, 11.277], [0.142, 8.77, 11.334], [0.467, 5.274, 8.682], [2.86, 0.861, 14.649], [8.629, 4.312, 14.877], [5.648, 8.127, 11.138], [6.55, 6.152, 6.167], [5.005, 10.713, 23.593], [7.471, 9.294, 22.25], [2.456, 10.837, 23.706], [3.602, 7.743, 19.512], [3.114, 9.038, 17.067], [-0.279, 2.043, 21.672], [10.028, 5.721, 19.472], [9.978, 10.865, 23.749], [9.307, 2.29, 23.396], [7.268, 1.92, 16.719], [-0.314, 9.175, 21.658], [0.587, 3.959, 19.999], [9.074, 5.628, 23.263], [3.405, 6.024, 17.698], [6.092, 9.308, 13.881], [8.74, 4.281, 12.128], [4.913, 5.926, 21.631], [-0.317, 5.797, 21.616], [2.567, 7.494, 23.634], [7.495, 5.442, 22.079], [4.203, 2.314, 19.786], [0.071, 3.953, 23.542], [7.94, 7.32, 23.724], [6.227, 10.898, 22.023], [5.386, 5.424, 15.374], [5.726, 2.741, 18.7], [8.716, 5.351, 18.005], [3.416, 5.563, 15.655], [5.035, 2.238, 21.787], [5.109, 9.15, 19.424], [3.71, 9.177, 23.144], [1.4, 3.949, 22.017], [7.368, 7.096, 18.081], [2.223, 9.204, 21.73], [1.112, 10.9, 22.1], [2.546, 2.306, 18.648], [3.762, 1.99, 23.397], [-0.101, 2.123, 19.401], [8.88, 7.598, 19.36], [9.132, 8.969, 23.301], [-0.12, 7.38, 23.605], [4.945, 9.259, 21.52], [2.3, 5.742, 21.789], [3.758, 4.187, 20.06], [5.288, 2.681, 24.405], [4.569, 5.91, 19.524], [6.277, 8.801, 17.856], [8.158, 3.9, 24.105], [6.436, 7.269, 22.206], [7.38, 1.488, 18.571], [7.546, 1.81, 22.675], [0.53, 1.678, 17.518], [3.83, 5.878, 23.298], [10.066, 9.21, 19.554], [8.977, 10.758, 19.05], [1.424, 4.591, 16.039], [0.392, 4.47, 13.638], [2.986, 3.954, 23.467], [0.966, 10.877, 19.992], [2.994, 1.052, 16.291], [6.046, 5.57, 18.232], [5.059, 7.706, 23.58], [2.24, 2.086, 21.875], [1.194, 7.404, 22.036], [2.118, 2.929, 16.718], [0.902, 7.446, 19.966], [5.518, 5.233, 24.084], [6.238, 10.908, 19.992], [2.164, 10.748, 18.038], [0.639, 6.055, 17.934], [2.046, 7.457, 18.136], [6.347, 3.747, 23.165], [8.066, 7.22, 16.182], [6.167, 3.875, 16.731], [9.902, 5.771, 16.1], [6.294, 7.368, 14.64], [3.734, 10.691, 19.27], [3.918, 7.577, 14.943], [8.594, 2.848, 19.275], [8.274, 10.483, 15.089], [5.451, 3.753, 12.849], [3.852, 7.714, 8.948], [4.908, 9.894, 12.232], [6.232, 7.429, 20.088], [1.617, 7.362, 15.886], [0.778, 9.2, 17.991], [1.77, 6.485, 11.837], [3.936, 3.648, 16.457]]}, "notes_on_the_results": {"known_limit": "Where our DFT code holds a lanthanide's 4f shell in the core, it uses pslibrary's PAW files with an added f projector. That projector was set by agreement with VASP, so a repeat in VASP isn't wholly independent. "}, "run_times": ["melt and quench of 2 cells with the learned potential PET-MAD, 64 runs (160 atoms): 2,003 to 4,885 s each on 4 vCPUs (AMD EPYC, Intel Xeon).", "r²SCAN relaxation in our DFT code, 125 runs (160 atoms): 117 to 984 s each on 16 vCPUs (AMD EPYC, Intel Xeon).", "HSE06 single point in our DFT code, 4 runs (160 atoms): 508 to 634 s each on 16 vCPUs (AMD EPYC)."]}